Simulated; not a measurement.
{"property": "adsorption energy", "adsorbate": "N", "adsorbate_name": "nitrogen atom", "adsorbate_formula": "N", "surface": "bare CoSi₂(111), ending in a Si–Co–Si trilayer", "series": ["Adsorption of single atoms on bare CoSi₂(111), ending in a Si–Co–Si trilayer, changing the element", "Adsorption of NHx on bare CoSi₂(111), ending in a Si–Co–Si trilayer, changing the number of H", "Adsorption of N on bare silicides and aluminides, changing the compound"], "definition": "The energy of the slab with one adsorbate, less those of the relaxed clean slab and the free adsorbate, so that a negative one means binding. It has no zero-point, thermal or spin–orbit term.", "method": "Plane-wave PAW DFT in our DFT code, with a dipole correction and Gaussian smearing of 0.2 eV, extrapolated to none. r²SCAN+rVV10 relaxed the slabs at a cutoff of 570 eV with a shifted 3×3 mesh. rev-vdW-DF2, vdW-DF2 and RPBE each relaxed the lowest structure and its references again, with no search of its own (so a looser form may be lower in it) and with the slab scaled to its own lattice, at 510 eV (570 for vdW-DF2). VASP 6.6.1 repeated the main single points at 600 eV, from two starts of the spins and with a free moment. Its slabs had real-space projectors, and each of their starts began with a rough run in RPBE. The free adsorbate is in a box, at Γ with 0.01 eV of smearing. Our DFT code's cutoffs are the middle of a smooth edge, and its single points have its search for lower electronic states. The slab's runs have no spin, and that with the adsorbate was tested for a magnetic state.", "slab": "The slab was cut from the bulk crystal, with 3 Si–Co–Si trilayers. The lowest is held at the bulk's places. Its cell has 54 Si and 27 Co, and one adsorbate on one side, which is 0.91 per nm².", "search": "The learned potential PET-MAD with D3 and another learned potential proposed poses from 128 starts and 8 further moves. DFT took a few steps in 10 trials, and went on to relax 2. The search didn't look for reactions with the surface or for sites beneath it, which may lie lower. Starts were put in contact, so a barrier may lie between the gas and a structure here.", "known_errors": "This sort of face wasn't checked against measurements. On others r²SCAN+rVV10 mostly bound small adsorbates too strongly, with mean errors of 23% for atoms, radicals and CO on bare metals, 31% for other molecules there and 41% on bare conducting compounds. Against the RPA on its own structures, on Cu, Ru, Mo and TiN, r²SCAN+rVV10 bound molecules more strongly by 0.42 eV on average (44%, in 38 cases), and atoms and radicals by 0.45 eV (12%, in 17). rev-vdW-DF2 did so by 21% and 13%. In 70 random cases, two searches that were at least as thorough as this one differed by over 0.05 eV in five (by up to 1.2 eV, or about 50%), and in a sixth only one of them found a minimum with the molecule whole. So a lower structure is missed in a few per cent or more. In 25 cases, 1.3 to 2 times the area moved the energy by 0.02 eV on average (1%), and 0.19 at most. On ten metallic faces two more held layers moved CO's and O's energies by 0.06 eV on average (2%), and by 0.13 at most.", "adsorption_energy_eV": {"r²SCAN+rVV10": -5.41, "rev-vdW-DF2": -5.56, "vdW-DF2": -4.94, "RPBE": -4.98, "r²SCAN+rVV10 in VASP": -5.39}, "the_same_from_half_of_N2_eV": {"r²SCAN+rVV10": -0.62, "rev-vdW-DF2": -0.4, "vdW-DF2": 0.18, "RPBE": 0.09, "r²SCAN+rVV10 in VASP": -0.61}, "in_r²SCAN+rVV10": {"geometry": {"about": "A bond here is a distance within 0.4 Å of the sum of two covalent radii, or 0.3 Å with H.", "binding": "It is bonded to 3 Si of the surface, in a hollow with no atom of the next layer beneath it. Within the slab 3 Co–Si bonds opened and 4 Co–Si bonds formed.", "bonds_to_the_surface": {"adsorbate N to surface Si": {"ang": [1.79, 1.79, 1.9], "bond_index_ICOBI": [0.82, 0.82, 0.55]}}, "height_of_its_lowest_N_over_the_outermost_Si_ang": -0.31, "largest_move_in_the_slab_but_for_H_ang": {"Co": 2.59}, "shortest_distance_to_its_periodic_images_ang": 11.26}, "parts_of_the_energy_eV": {"straining_the_slab": 0.64, "joining_the_two_in_those_shapes": -6.05}, "rVV10's_term_within_the_whole_eV": -0.16, "bader_charges_e": {"net_on_the_adsorbate's_atoms": -2.24, "at_its_closest_bonds_before_and_after": {"surface Si": [0.41, 1.02]}}, "work_function_clean_and_covered_eV": [5.33, 5.1], "moments_muB": {"free_adsorbate": 3.0, "clean_slab": 0.0, "slab_with_the_adsorbate": 0.0, "of_which_on_the_adsorbate_by_hirshfeld": 0.0}, "vibrations": {"about": "Harmonic and unscaled. The slab is fixed but for atoms bonded to the adsorbate (unless 6.5 or more times as heavy as their partner), so some modes are partly the slab's. The zero-point change is with all of it fixed. The adsorbed list has only modes with over 12% of their kinetic energy on the adsorbate. Modes against the surface are rough, and those under 100 cm⁻¹ aren't listed.", "adsorbed_per_cm": [747], "change_of_zero_point_energy_on_adsorption_eV": 0.09}, "other_relaxed_structures": [{"binding": "It is bonded to 2 Co and 2 Si of the surface. Within the slab 1 Si–Si and 1 Co–Si bonds opened.", "closest_bonds": ["adsorbate N to surface Co, 1.84 Å", "adsorbate N to surface Si, 1.70 Å"], "energy_from_the_same_zero_eV": -4.77}], "structure": {"about": "In Å, from the slab's nearest atom, with z along the outward normal.", "cell_ang": [[11.259, 0.0, 0.0], [-5.629, 9.75, 0.0], [0.0, 0.0, 25.0]], "adsorbate": ["N -0.54 -1.67 -0.33"], "nearest_atoms_of_the_slab": ["Si 0.00 0.00 0.00", "Si -1.72 -2.98 0.00", "Si -1.83 -0.93 -1.50", "Si 2.09 -0.90 -1.54", "Si 0.11 -4.34 -1.54", "Si 0.10 -2.05 -3.27", "Co -1.74 1.21 -0.74", "Co -3.64 -2.08 -0.74", "Si 2.37 -3.36 0.21", "Co 1.95 -3.12 -2.26", "Si -3.64 0.11 -0.08", "Co -1.73 -0.99 -3.77", "Co 1.91 1.09 -0.66", "Co -1.71 -5.18 -0.66"]}}, "as_the_other_functionals_relaxed_it": {"rev-vdW-DF2": {"lattice_longer_by_percent": 0.8, "bond_from_its_N_to_Si_ang": 1.8}, "vdW-DF2": {"lattice_longer_by_percent": 3.1, "bond_from_its_N_to_Si_ang": 1.8}, "RPBE": {"lattice_longer_by_percent": 1.6, "bond_from_its_N_to_Si_ang": 1.81}}, "orbital_levels_from_the_vacuum_eV": {"about": "An empty level within 1.2 eV of the vacuum is left out.", "r²SCAN+rVV10": {"free_adsorbate": {"highest_filled": -8.85, "lowest_empty": -3.11}}}, "runs_below": "They are those on the slab with its adsorbate, and any that ran out of memory. The references' had like inputs, and are left out with their warnings. The first steps were stopped after six on purpose, which our DFT code can call a failure.", "run_times": ["relaxations with a learned potential, and not DFT (82 atoms): 9 s on one shared H100.", "search for poses with the learned potential PET-MAD-S 1.6.0 and D3 (82 atoms): 372 s on 16 vCPUs (Intel Xeon).", "r²SCAN+rVV10 first steps from several poses in our DFT code, 3 runs (82 atoms): 1,075 to 1,736 s each on 8 vCPUs (AMD EPYC, Intel Xeon).", "r²SCAN+rVV10 forces at displaced structures, for vibrations, in our DFT code (82 atoms): 1,786 s on 8 vCPUs (AMD EPYC).", "r²SCAN+rVV10 single point in our DFT code (82 atoms): 490 s on 16 vCPUs (AMD EPYC).", "r²SCAN+rVV10 single point in our DFT code (82 atoms): 455 s on 8 vCPUs (Intel Xeon).", "rev-vdW-DF2 relaxation in our DFT code (82 atoms): 188 s on 8 vCPUs (Intel Xeon).", "rev-vdW-DF2 single point in our DFT code (82 atoms): 54 s on 8 vCPUs (AMD EPYC).", "vdW-DF2 relaxation in our DFT code (82 atoms): 184 s on 8 vCPUs (AMD EPYC).", "vdW-DF2 single point in our DFT code (82 atoms): 53 s on 8 vCPUs (AMD EPYC).", "RPBE relaxation in our DFT code (82 atoms): 100 s on 8 vCPUs (AMD EPYC).", "RPBE single point in our DFT code (82 atoms): 116 s on 8 vCPUs (Intel Xeon)."]}